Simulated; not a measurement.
{"reaction": "[Zr(NEtMe)4]2 → 2 Zr(NEtMe)4", "what": "Splitting the dimer of tetrakis(ethylmethylamido)zirconium (TEMAZ), in the gas", "ligands": {"NEtMe": "ethylmethylamido"}, "about": "Each species is calculated as one uncharged molecule in vacuum, in its lowest form found, whatever its form in a real solid, liquid or vapour. Molecules are chosen to fill series, and some have never been made.", "series": ["Splitting the dimer of M(NEtMe)4, in the gas", "Splitting the dimer of ZrZ4, in the gas"], "method": {"program": "The DFT code, in Gaussian basis sets, with all electrons and scalar relativity (X2C).", "structures": "Shapes, conformers and spins were searched with the learned potential OrbMol-v2. The lowest few of each spin were then relaxed in PBE0-D3(BJ), which also gave the harmonic vibrations. That used x2c-TZVPPall on C and H, and the energies' basis on other atoms.", "energies": "Single points on those structures, each with a search for lower electronic states, in x2c-TZVPPall (quadruple zeta from K on) with added diffuse functions, and with no counterpoise correction. Open shells are unrestricted, and so is a singlet where that lowers it. Each species has the spin that is lowest in ωB97M-V, which is the main method. ωB97M(2) is a double hybrid.", "thermal_terms": "An ideal gas at 1 bar, of rigid rotors with PBE0-D3(BJ)'s unscaled harmonic vibrations. The entropy of modes under about 100 cm⁻¹ is damped by Grimme's formula. Only one conformer counts, so entropies and free energies of floppy molecules are rough. All the methods share these terms, and the spin–orbit shift.", "charges_and_bond_orders": "Intrinsic charges and spin populations come from the DFT code's own form of intrinsic atomic orbitals, and bond orders are Wiberg–Mayer indices in similar orbitals.", "spin_orbit_coupling": "Its shift is that of self-consistent two-component PBE0, in a triple-zeta basis with spin–orbit core potentials on heavy atoms. A light degenerate radical has its first-order lowering instead, and a free F, Cl or Br atom has its hydride's shift plus that lowering (an atom's from the DFT code's built-in PBE atom)."}, "check_against_measurements": "This reaction counts as unchecked, as the check had too few cases like it. On 20 measured enthalpies of splitting dimers (halides of Li, Na, K, Al, Ga, In, Sn and Fe, and Al2Me6), ωB97M-V is off by a mean of 5 kJ/mol (3.1%), and passes the marks that were set beforehand.", "check_of_the_search": "Of 139 random reactions that were searched again, with 2.5 times the effort and other random starts, 0 of 263 species and 2 of 32 saddles came out over 4 kJ/mol lower. The largest fall in a barrier was 41 kJ/mol (13%). The reaction enthalpies moved by a mean of 0.1 kJ/mol (0.04%). That leaves out 1 whose repeat hadn't ended.", "products_less_reactants": {"enthalpy_at_298_K_kJ_per_mol": {"ωB97M-V": 73.1, "PBE0-D3(BJ)": 58.1, "r²SCAN-D4": 47.8, "ωB97M(2)": 70.3}, "agreement": "The 4 values agree on its sign. They span 25 kJ/mol, or 35% of ωB97M-V's.", "its_parts_kJ_per_mol": {"ωB97M-V electronic energy": 83.5, "spin–orbit shift": 0.0, "PBE0-D3(BJ) zero-point energy": -15.7, "heating to 298 K": 5.4}, "PBE0-D3(BJ)_entropy_at_298_K_J_per_mol_K": 290, "ωB97M-V_Gibbs_energy_at_1_bar_kJ_per_mol": {"298 K": -13, "500 K": -68, "700 K": -121}, "D3(BJ)_dispersion's_part_of_PBE0's_value_kJ_per_mol": 89.6}, "ceilings_on_the_rate": {"method": "A rough ceiling, as no path was searched: the equilibrium constant, times the rate at which the two products would rejoin if every collision of hard spheres 5 Å across did so, and at most kT/h. A barrier to rejoining, a change of spin or the need to line up makes the real rate lower, perhaps by powers of ten. It's the forward rate alone, in the high-pressure limit, so a small molecule at a reactor's pressure can be far slower, and a surface far faster. The rates aren't checked against measurements, and an error of 10 kJ/mol changes one 8-fold at 300 °C. The methods share their entropies, whose error can be tenfold too, and isn't in the spread.", "200 °C": "In every method it's at the cap that kT/h sets, 10^13.0 per s, so the energies don't limit it.", "300 °C": "In every method it's at the cap that kT/h sets, 10^13.1 per s, so the energies don't limit it.", "400 °C": "In every method it's at the cap that kT/h sets, 10^13.1 per s, so the energies don't limit it."}, "species": [{"species": "[Zr(NEtMe)4]2", "name": "tetrakis(ethylmethylamido)zirconium dimer", "formula": "C24H64N8Zr2", "spin": "singlet", "starts_relaxed": {"by the learned potential": 124, "by DFT, until clearly higher": 3}, "in_PBE0-D3(BJ)": {"bonds_to_the_centre": [{"ligand": "NEtMe", "count": 2, "binds": "bridging", "distances_Å": {"Zr–N": [2.226, 2.476]}, "sum_of_those_bonds'_orders": 0.9, "ligand's_intrinsic_charge_e": -0.37}, {"ligand": "NEtMe", "count": 2, "distances_Å": {"Zr–N": 2.048}, "bond_order": 0.99, "relaxed_force_constant_N_per_m": 267, "ligand's_intrinsic_charge_e": -0.31}, {"ligand": "NEtMe", "count": 2, "distances_Å": {"Zr–N": 2.1}, "bond_order": 0.84, "relaxed_force_constant_N_per_m": 226, "ligand's_intrinsic_charge_e": -0.39}, {"ligand": "NEtMe", "count": 2, "distances_Å": {"Zr–N": 2.06}, "bond_order": 0.97, "relaxed_force_constant_N_per_m": 255, "ligand's_intrinsic_charge_e": -0.32}], "angles_degrees": {"N–Zr–N": [76, 92, 93, 95, 115, 121, 122, 168]}, "distance_between_the_centres_Å": 3.719, "bond_order_between_the_centres": 0.0, "centre's_charge_e": {"intrinsic": 1.38, "Bader": 2.42}, "dipole_moment_D": 0.0, "highest_filled_level_eV": -5.24, "orbital_gap_eV": 4.95, "zero_point_energy_kJ_per_mol": 2319.6, "entropy_at_298_K_J_per_mol_K": 1144, "strongest_harmonic_infrared_bands_[cm⁻¹,km/mol]": [[576, 307], [1017, 358], [2944, 446], [2963, 642], [3048, 309]], "atoms_Å": "Zr 0.000 0.000 0.000; C -2.687 2.775 -0.114; C -2.182 2.241 -1.443; N -1.833 0.819 -1.450; C -3.042 0.040 -1.179; H -1.951 2.611 0.672; H -3.624 2.298 0.178; H -2.877 3.848 -0.191; H -1.303 2.819 -1.737; H -2.947 2.424 -2.210; H -3.293 0.004 -0.117; H -2.915 -1.008 -1.483; H -3.902 0.434 -1.734; C -3.135 -0.117 2.775; C -1.677 -0.526 2.612; N -1.313 -0.923 1.273; C -1.816 -2.217 0.904; H -3.345 0.141 3.815; H -3.363 0.752 2.156; H -3.813 -0.924 2.492; H -1.045 0.313 2.916; H -1.454 -1.345 3.315; H -2.910 -2.253 0.808; H -1.412 -2.531 -0.066; H -1.523 -2.991 1.630; C 1.784 -2.190 2.964; C 1.718 -2.193 1.441; N 1.711 -0.877 0.845; C 3.020 -0.276 0.874; H 0.922 -1.661 3.375; H 1.781 -3.210 3.357; H 2.687 -1.698 3.327; H 0.818 -2.737 1.139; H 2.565 -2.783 1.049; H 3.766 -0.882 0.333; H 3.001 0.712 0.410; H 3.407 -0.142 1.894; C -0.003 3.067 2.697; C 0.901 2.101 1.944; N 0.566 1.904 0.546; C 0.911 3.045 -0.257; H 0.347 3.193 3.724; H -1.030 2.698 2.733; H -0.019 4.053 2.230; H 1.942 2.455 2.021; H 0.890 1.128 2.446; H 1.950 3.362 -0.079; H 0.270 3.917 -0.066; H 0.823 2.821 -1.322; Zr -1.374 -0.032 -3.455; C 1.314 -2.806 -3.343; C 0.809 -2.273 -2.013; N 0.458 -0.851 -2.005; C 1.667 -0.071 -2.276; H 0.577 -2.642 -4.128; H 2.250 -2.328 -3.635; H 1.505 -3.878 -3.266; H -0.069 -2.853 -1.719; H 1.574 -2.455 -1.247; H 1.917 -0.035 -3.338; H 1.538 0.977 -1.973; H 2.527 -0.463 -1.722; C 1.760 0.085 -6.234; C 0.302 0.493 -6.068; N -0.060 0.890 -4.728; C 0.443 2.185 -4.361; H 1.969 -0.175 -7.274; H 1.989 -0.784 -5.614; H 2.438 0.892 -5.953; H -0.330 -0.346 -6.370; H 0.077 1.311 -6.771; H 1.537 2.222 -4.266; H 0.039 2.499 -3.391; H 0.148 2.958 -5.087; C -3.161 2.155 -6.418; C -3.094 2.158 -4.896; N -3.087 0.842 -4.299; C -4.396 0.242 -4.328; H -2.300 1.625 -6.831; H -3.159 3.175 -6.811; H -4.066 1.663 -6.781; H -2.193 2.701 -4.595; H -3.940 2.749 -4.504; H -5.143 0.848 -3.788; H -4.377 -0.746 -3.864; H -4.782 0.107 -5.349; C -1.372 -3.101 -6.149; C -2.277 -2.136 -5.398; N -1.942 -1.936 -4.001; C -2.285 -3.076 -3.196; H -1.723 -3.230 -7.176; H -0.345 -2.732 -6.187; H -1.355 -4.087 -5.681; H -3.317 -2.491 -5.474; H -2.267 -1.163 -5.902; H -3.324 -3.395 -3.373; H -1.643 -3.947 -3.387; H -2.196 -2.851 -2.131"}}, {"species": "Zr(NEtMe)4", "name": "tetrakis(ethylmethylamido)zirconium (TEMAZ)", "formula": "C12H32N4Zr", "spin": "singlet", "starts_relaxed": {"by the learned potential": 52, "by DFT, until clearly higher": 2}, "in_PBE0-D3(BJ)": {"bonds_to_the_centre": [{"ligand": "NEtMe", "count": 3, "distances_Å": {"Zr–N": 2.064}, "bond_order": 0.93, "relaxed_force_constant_N_per_m": 265, "ligand's_intrinsic_charge_e": -0.35}, {"ligand": "NEtMe", "count": 1, "distances_Å": {"Zr–N": 2.049}, "bond_order": 0.95, "relaxed_force_constant_N_per_m": 270, "ligand's_intrinsic_charge_e": -0.33}], "angles_degrees": {"N–Zr–N": [107, 109, 110, 115]}, "centre's_charge_e": {"intrinsic": 1.38, "Bader": 2.4}, "dipole_moment_D": 0.12, "highest_filled_level_eV": -5.66, "orbital_gap_eV": 5.41, "zero_point_energy_kJ_per_mol": 1151.9, "entropy_at_298_K_J_per_mol_K": 717, "strongest_harmonic_infrared_bands_[cm⁻¹,km/mol]": [[1256, 176], [2938, 201], [2950, 157], [2959, 583], [2996, 122]], "atoms_Å": "Zr 0.000 0.000 0.000; C -2.380 0.762 2.102; C -1.991 -0.688 2.322; N -0.981 -1.154 1.402; C -0.647 -2.534 1.654; H -3.169 1.055 2.795; H -1.531 1.432 2.255; H -2.756 0.924 1.087; H -2.890 -1.319 2.234; H -1.645 -0.812 3.362; H -1.522 -3.192 1.543; H 0.122 -2.886 0.964; H -0.261 -2.682 2.674; C 3.930 -1.613 0.021; C 3.021 -0.665 -0.751; N 1.624 -1.028 -0.728; C 1.327 -2.239 -1.454; H 3.915 -2.618 -0.402; H 4.963 -1.260 -0.003; H 3.615 -1.684 1.064; H 3.121 0.344 -0.340; H 3.375 -0.606 -1.794; H 1.737 -3.141 -0.980; H 0.244 -2.388 -1.530; H 1.716 -2.204 -2.484; C 1.752 0.782 2.604; C 1.340 2.068 1.915; N 0.622 1.849 0.683; C 0.241 3.101 0.078; H 0.883 0.173 2.867; H 2.406 0.181 1.966; H 2.299 0.996 3.523; H 0.727 2.667 2.611; H 2.238 2.677 1.719; H -0.399 3.699 0.745; H -0.317 2.939 -0.846; H 1.117 3.720 -0.165; C -0.566 0.055 -3.960; C -0.683 0.924 -2.715; N -1.288 0.281 -1.569; C -2.672 -0.064 -1.748; H -0.067 0.602 -4.763; H 0.013 -0.844 -3.744; H -1.546 -0.251 -4.329; H -1.237 1.844 -2.967; H 0.328 1.259 -2.438; H -3.076 -0.484 -0.825; H -3.278 0.817 -2.010; H -2.832 -0.811 -2.536"}}], "notes_on_the_results": {"remarks": ["The dimer is bridged by 2 NEtMe."]}, "run_times": ["search over shapes, conformers and spins, with the learned potential OrbMol-v2, 2 runs (49 to 98 atoms): 840 to 7,900 s each on 4 vCPUs (AMD EPYC).", "PBE0-D3(BJ) relaxations and vibrations, in the DFT code (98 atoms): 354 s on one H200.", "single points in four functionals, with PBE0's charges and bond orders, in the DFT code (98 atoms): 105 s on one H200.", "PBE0-D3(BJ) relaxations and vibrations, in the DFT code (49 atoms): 423 s on 32 vCPUs (AMD EPYC).", "single points in four functionals, with PBE0's charges and bond orders, in the DFT code (49 atoms): 166 s on 32 vCPUs (AMD EPYC).", "PBE0 single points without and with spin–orbit coupling, in the DFT code (98 atoms): 113 s on 32 vCPUs (AMD EPYC).", "PBE0 single points without and with spin–orbit coupling, in the DFT code (49 atoms): 25 s on 16 vCPUs (AMD EPYC)."]}